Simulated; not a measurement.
{"fragment": "O", "formula": "O", "covered_by": "SiCl*, 6 in the cell, or 5.4 a nm²", "face": "CoSi₂(111)", "about": "Part of a network of reactions for the thermal atomic layer deposition of CoSi2 on itself. The slab was cut from the crystal at rev-vdW-DF2's lattice (a = 5.349 Å), and is 10.7 Å thick, with its lowest 50% of atoms held and Si outermost. In rev-vdW-DF2 it had the lowest surface energy of 18 endings of 9 low-index faces that aren't polar, each in its smallest cell, at chemical potentials midway between those of the film's equilibria with its two neighbouring solids. In rev-vdW-DF2's tests of this slab with Cl, CO and an adatom, a finer k-mesh than the energies' moved an energy of adsorption by up to 0.02 eV (1.6%), a wider cell (where the site was the same) by 0.01 eV (1.2%), and more held layers by 0.09 eV (7.5%), where the percentages are of those energies' mean size.", "method": "Plane-wave PAW DFT in our DFT code. rev-vdW-DF2 made the structures and vibrations, from starts that learned potentials proposed, and r²SCAN+rVV10, optB88-vdW and RPBE are single points on those structures. optB88-vdW is close kin to rev-vdW-DF2, so their agreement shows little. RPBE has no dispersion, so it binds large fragments too weakly, to the slab and to each other. A star marks what is adsorbed. Energies are electronic, with no zero-point energy unless they say so. PET-MAD ran with D3 dispersion. The slab is Co36Si72, with its lowest 54 atoms held, in a cell of 1.12 nm² by 27.5 Å, with a dipole correction. Its k-mesh is 2×2 shifted for structures and 3×3 shifted for energies, which are extrapolated from a Gaussian smearing of 0.2 eV. Each energy had a search for lower electronic states. rev-vdW-DF2's also tested for a magnet, and the other methods have spin only where it found one. In a bond or a structure the slab's atoms are marked (s) and the layer's (l), and z is from the slab's highest atom under the layer alone. Atoms count as bonded within 1.22 times the sum of their covalent radii plus 0.1 Å, and hollows of different stacking aren't told apart. Wavenumbers are with the slab held still, so by the reduced mass the stretch of a bond to one of its atoms is too low, by up to about half where that atom is much the lighter. The layer is held still too, so the stretch of a heavy atom's bond to one of its light atoms can be several times too low. The layer's copies are spectators, and whatever the equation names is added to them. Every structure has that same count, which stay whole on the slab but are arranged anew, and its energy is taken against the layer alone, as its own search arranged it, which needn't be the lowest way. What is added can squeeze the spectators into the rest of a small cell, which can cost more than on a wide face at this coverage. Only a metal atom that is added, bare or in a complex, may bond to spectators, and not if one of its ligands is their like. Any other bond to one counts as another species, and so as another step. Whether such a layer would form, or last at a process's temperature, isn't tested here.", "the_layer_alone_in_rev-vdW-DF2": {"copies_by_their_bonds": {"Si to 1 Co and 2 Si": 6}, "contacts_of_bonding_length_between_copies": {"Si–Si": 6}}, "known_errors": ["Against 9 binding energies of H, O and small molecules on Ru, Rh and Ir, derived from measurements, the mean absolute error was 0.33 eV (29% of the mean size) in rev-vdW-DF2, 0.49 (43%) in r²SCAN+rVV10, 0.33 (29%) in optB88-vdW and 0.29 (25%) in RPBE. In rev-vdW-DF2, all of them were too strong. RPBE's error is mostly that of NH₃ and two alkanes, which it binds too weakly or not at all. In rev-vdW-DF2, 7 differences between them of over 0.2 eV (0.61 on average) were 25% off, and 100% had the right sign. So rev-vdW-DF2 missed our pass mark (0.2 eV and 25%, with differences under 50% off and 85% right in sign). Trends between faces are barely tested. No measured case had a halogen, a precursor or a large ligand, or was on Mo or a compound.", "That check is of clean faces. Among spectators only two values were checked, water's binding among O on Ru and CO's barrier to burning among O on Rh (with 0.44 of a layer, against the measured 0.5), and the mean absolute error was 0.18 eV (20% of the mean size) in rev-vdW-DF2, 0.33 (37%) in r²SCAN+rVV10, 0.18 (21%) in optB88-vdW and 0.27 (30%) in RPBE. These are too few for a pass.", "A lower arrangement may exist. A fragment that is no step's reactant has seldom had such a start.", "Of 161 random states and tops on covered faces, a search twice as long from another seed found one lower by over 0.1 eV for 29 (18%), by 1.12 eV at most, and only a higher one for 25. It found one for 1 of the 2 that had none.", "In 14 random cases with no spin in the narrower cells, VASP's r²SCAN+rVV10 gave the saddles' heights over their two ends within 0.008 eV of this program's on average (1.0% of their mean size), and 0.04 eV at worst."], "search": "The learned potential PET-MAD relaxed 56 starts, and then 32 changes to the lowest. Some were set aside, as it bonded to a spectator (4 starts); a spectator broke up (2 starts); one of the slab's atoms left its site (1 start); a spectator rose out of contact with the slab (1 start). Another learned potential relaxed the lowest again. DFT relaxed 3 of the proposed structures. The given state is from one that was taken from the path of a step.", "reaction": "H2O(g) → O* + H2(g)", "its_energy_eV": {"covered": {"rev-vdW-DF2": -0.09, "r²SCAN+rVV10": -0.11, "optB88-vdW": -0.22, "RPBE": 0.26, "range": "0.48 eV, 282% of their mean size (0.13 eV without RPBE)", "signs": "differ, but only by RPBE's"}, "clean": {"rev-vdW-DF2": -0.13, "r²SCAN+rVV10": -0.13, "optB88-vdW": -0.24, "RPBE": 0.19}}, "rise_from_the_clean_face_eV": {"rev-vdW-DF2": 0.03, "r²SCAN+rVV10": 0.02, "optB88-vdW": 0.02, "RPBE": 0.08, "range": "0.06 eV, of values near zero (0.01 eV without RPBE)", "signs": "too near zero to tell"}, "in_rev-vdW-DF2": {"bonded": "O to 1 Co and 1 Si", "bonded_on_the_clean_face": "O to 1 Co and 1 Si", "bonds_to_the_slab_Å": {"O1–Si(s)": [1.61], "O1–Co(s)": [2.01]}, "bader_charge_e": -1.34, "work_function_eV": {"the_layer_alone": 4.97, "with_it": 5.05}, "wavenumbers_cm-1": "183 336 729", "to_the_nearest_spectators_Å": ["O1–Si(l) 3.63", "O1–Si(l) 4.15", "O1–Si(l) 4.70"], "structure_Å": "O1 0.00 0.00 1.12; Co(s) 0.91 0.57 -0.58; Si(s) -1.12 -0.56 0.11; Si(l) -1.04 -3.46 1.48; Si(l) 3.38 -2.38 1.48; Si(l) 4.68 -0.21 1.48"}, "run_times": ["a search for a fragment's layers with the learned potential PET-MAD (144 atoms): 2,757 s on 16 vCPUs (AMD EPYC).", "anneals by molecular dynamics, and relaxations with a learned potential, and not DFT (120 atoms): 123 s on one shared H100.", "relaxations with a learned potential, and not DFT, 2 runs (120 to 121 atoms): 1 s each on one shared H100.", "rev-vdW-DF2 relaxation of a slab in our DFT code, 7 runs (120 to 121 atoms): 65 to 215 s each on 16 vCPUs (AMD EPYC, Intel Xeon).", "rev-vdW-DF2 single point on a slab in our DFT code, with a search for lower electronic states, 3 runs (120 to 121 atoms): 75 to 460 s each on 16 vCPUs (AMD EPYC, Intel Xeon).", "a search for a fragment's poses with the learned potential PET-MAD (109 atoms): 141 s on 16 vCPUs (AMD EPYC).", "a search for a fragment's poses among spectators with the learned potential PET-MAD (121 atoms): 610 s on 16 vCPUs (AMD EPYC).", "r²SCAN+rVV10 single point on a slab in our DFT code, with a search for lower electronic states, 2 runs (120 to 121 atoms): 157 to 253 s each on 16 vCPUs (AMD EPYC).", "optB88-vdW single point on a slab in our DFT code, with a search for lower electronic states, 2 runs (120 to 121 atoms): 83 to 88 s each on 16 vCPUs (AMD EPYC).", "RPBE single point on a slab in our DFT code, with a search for lower electronic states, 2 runs (120 to 121 atoms): 54 to 60 s each on 16 vCPUs (AMD EPYC).", "rev-vdW-DF2 force constants of an adsorbate by finite differences in our DFT code (121 atoms): 205 s on 16 vCPUs (Intel Xeon)."]}